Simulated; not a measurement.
{"guest": "Nb", "face": "TiSi(210)", "about": "Nb in place of Ti, from the face inwards. That bears on whether it gathers at the face of a growing film of TiSi, or is buried in it. The face was cut from the crystal with a = 6.52, b = 3.63, c = 4.99 Å, with Si and Ti outermost.", "method": "Plane-wave PAW DFT in VASP 6.6.1, with its usual datasets at 450 eV. rev-vdW-DF2 made the structures, from the proposals of the learned potential PET-MAD. RPBE, BEEF-vdW and r²SCAN+rVV10 are single points on those, with all lengths scaled to each one's own lattice. The face is an ideal one, in a small cell with no other defect, and energies are electronic unless they say otherwise. The slab is Ti40Si40, 10.6 Å thick with its lowest 24 atoms held, in a cell of 0.97 nm² by 24 Å. Its k-mesh is 2×2 shifted for structures and 3×4 shifted for energies, which are extrapolated from a Gaussian smearing of 0.2 eV, and have a dipole correction. The slab's runs have no spin, and each state was tested for a magnet from one start in rev-vdW-DF2. Against rev-vdW-DF2's, lengths are +1.0% in RPBE, +0.1% in BEEF-vdW, -0.2% in r²SCAN+rVV10. The guest is counted from solid Nb, and the atom that it replaces from solid Ti, which needn't be in equilibrium with this compound.", "search": "One Ti atom was replaced in each of 4 of its planes. At each site, PET-MAD relaxed 32 starts up to 1.5 Å off the site, and DFT the lowest one or two that stayed within 2.4 Å of it and left the other atoms on theirs. Any structure in which whole planes of the film had slid was set aside, even if lower, since these values are for the unfaulted film. The guest may be lower between the atoms, on top of the face, or where a neighbour has filled the site, none of which is sought here, and nor is any barrier.", "known_errors": ["Our check against measurements, mostly quoted ones, had only lone atoms in pure metals, with no halogen and only two on a lattice site. It added the interstitials' zero-point energies. For the deepest H's energy against the enthalpy of solution in the bulk, in 14 cases (H), rev-vdW-DF2 was off by a mean 0.11 eV (24% of their mean size), and by 21% in the changes between them, which met our mark. The first figure is 42% in RPBE, 52% in BEEF-vdW and 23% in r²SCAN+rVV10. For the face's state against the deepest, beside the enthalpy of segregation, in 15 cases (C, S, Si and H), rev-vdW-DF2 was off by a mean 0.29 eV (23% of their mean size), and by 56% in the changes between them, which missed our mark. The first figure is 25% in RPBE, 25% in BEEF-vdW and 30% in r²SCAN+rVV10. Those on a lattice site were off by 0.70 eV (50%) and 0.75 eV (79%), against measurements that we had marked beforehand as weak.", "In random samples, the differences between a case's states and tops moved by a mean 0.01 eV (1% of their mean size) and at most 0.10 eV, in 174 cases, with two more k-points each way in rev-vdW-DF2. Lone atoms' formation energies then moved by a mean 0.01 eV (1% of their mean size) and at most 0.14 eV, in 171 cases. The Bader charges' grid wasn't tested.", "Our DFT code, a second code with its own datasets, differed on the energies between states and tops by a mean 0.02 eV (1% of their mean size) and at most 0.14 eV, in 122 cases, and in r²SCAN+rVV10 by a mean 0.02 eV (1% of their mean size) and at most 0.15 eV, in 122 cases. It didn't repeat the formation energies.", "On lattice sites, a larger slab moved those differences in rev-vdW-DF2 by a mean 0.11 eV (13% of their mean size) and at most 0.53 eV, in 18 cases, and the formation energies by a mean 0.09 eV (5% of their mean size) and at most 0.59 eV, in 20 cases.", "Between the atoms, a larger slab moved those differences in rev-vdW-DF2 by a mean 0.08 eV (4% of their mean size) and at most 0.37 eV, in 9 cases, and the formation energies by a mean 0.05 eV (4% of their mean size) and at most 0.20 eV, in 9 cases.", "With three times the starts, on the same potential, 1 of 119 states and 1 of 15 tops were new or over 0.05 eV lower."], "sites": [{"site_under_the_outermost_atoms_Å": 0.4, "the_guest_lies": "in the site", "formation_energy_eV": {"rev-vdW-DF2": 0.42, "RPBE": 0.32, "BEEF-vdW": 0.36, "r²SCAN+rVV10": 0.35, "range": "0.10 eV, 28% of their mean size", "signs": "agree"}, "energy_over_that_at_5.1_Å_eV": {"rev-vdW-DF2": 0.14, "RPBE": 0.12, "BEEF-vdW": 0.16, "r²SCAN+rVV10": 0.14, "range": "0.04 eV, 29% of their mean size", "signs": "agree"}, "in_rev-vdW-DF2": {"move_off_the_site_Å": 0.04, "height_over_the_clean_face's_outermost_atoms_Å": -0.46, "nearest_neighbours_Å": {"Si": [2.5, 2.53, 2.56, 2.65, 2.67], "Ti": [2.94, 3.17, 3.18]}, "bader_charge_e": 0.67, "largest_move_of_a_film_atom_Å": 0.04, "it_and_its_neighbours_Å": "Nb 0.00 0.00 -0.46; Si 0.87 -0.96 -2.60; Si -1.65 1.92 -0.64; Si 2.31 1.01 0.01; Si 0.64 -2.56 -0.67; Si -1.60 -2.08 0.01; Ti -0.76 0.98 -3.12; Ti 0.65 3.08 -0.84; Ti -3.15 -0.19 -0.84"}}, {"site_under_the_outermost_atoms_Å": 0.8, "the_guest_lies": "in the site", "formation_energy_eV": {"rev-vdW-DF2": 0.21, "RPBE": 0.13, "BEEF-vdW": 0.16, "r²SCAN+rVV10": 0.15, "range": "0.08 eV, 49% of their mean size", "signs": "agree"}, "energy_over_that_at_5.1_Å_eV": {"rev-vdW-DF2": -0.06, "RPBE": -0.06, "BEEF-vdW": -0.05, "r²SCAN+rVV10": -0.07, "range": "0.02 eV, of values near zero", "signs": "agree"}, "in_rev-vdW-DF2": {"move_off_the_site_Å": 0.03, "height_over_the_clean_face's_outermost_atoms_Å": -0.86, "nearest_neighbours_Å": {"Si": [2.52, 2.59, 2.61, 2.62, 2.72, 2.79], "Ti": [3.14, 3.16, 3.17, 3.19]}, "bader_charge_e": 0.74, "largest_move_of_a_film_atom_Å": 0.04, "it_and_its_neighbours_Å": "Nb 0.00 0.00 -0.86; Si 0.14 -0.03 -3.38; Si -2.30 -1.19 -0.66; Si -0.62 2.38 0.00; Si 2.61 0.01 -0.66; Si -2.07 0.43 -2.58; Si 1.66 -2.08 0.00; Ti 1.73 -1.90 -2.66; Ti -0.54 2.54 -2.67; Ti -0.64 -3.08 -0.42; Ti 2.00 2.44 -0.43"}}, {"site_under_the_outermost_atoms_Å": 3.1, "the_guest_lies": "in the site", "formation_energy_eV": {"rev-vdW-DF2": 0.18, "RPBE": 0.11, "BEEF-vdW": 0.12, "r²SCAN+rVV10": 0.12, "range": "0.07 eV, 53% of their mean size", "signs": "agree"}, "energy_over_that_at_5.1_Å_eV": {"rev-vdW-DF2": -0.09, "RPBE": -0.08, "BEEF-vdW": -0.09, "r²SCAN+rVV10": -0.09, "range": "0.01 eV, of values near zero", "signs": "agree"}, "in_rev-vdW-DF2": {"move_off_the_site_Å": 0.01, "height_over_the_clean_face's_outermost_atoms_Å": -3.14, "nearest_neighbours_Å": {"Si": [2.6, 2.61, 2.62, 2.62, 2.68, 2.79, 2.82], "Ti": [2.97, 3.18, 3.21]}, "bader_charge_e": 0.69, "largest_move_of_a_film_atom_Å": 0.05, "it_and_its_neighbours_Å": "Nb 0.00 0.00 -3.14; Si -2.24 -1.29 -3.36; Si -0.62 2.46 -2.56; Si 2.61 0.05 -3.34; Si 0.16 -0.05 -5.76; Si 1.67 -2.01 -2.55; Si -2.06 0.47 -4.97; Si 0.24 -1.25 -0.63; Ti -0.35 1.19 -0.44; Ti 1.98 2.44 -2.67; Ti -2.91 1.28 -2.67"}}, {"site_under_the_outermost_atoms_Å": 5.1, "the_guest_lies": "in the site", "formation_energy_eV": {"rev-vdW-DF2": 0.28, "RPBE": 0.19, "BEEF-vdW": 0.21, "r²SCAN+rVV10": 0.21, "range": "0.09 eV, 40% of their mean size", "signs": "agree"}, "in_rev-vdW-DF2": {"move_off_the_site_Å": 0.01, "height_over_the_clean_face's_outermost_atoms_Å": -5.13, "nearest_neighbours_Å": {"Si": [2.57, 2.59, 2.6, 2.6, 2.6, 2.73, 2.79], "Ti": [3.19, 3.2, 3.22, 3.23]}, "bader_charge_e": 0.72, "largest_move_of_a_film_atom_Å": 0.03, "it_and_its_neighbours_Å": "Nb 0.00 0.00 -5.13; Si -1.63 1.90 -5.75; Si 0.85 -0.85 -7.43; Si 2.35 1.09 -4.96; Si -0.10 -0.08 -2.53; Si -1.56 -2.07 -4.97; Si 0.66 -2.58 -5.75; Si 0.81 1.98 -3.34; Ti -0.76 1.05 -8.04; Ti -3.16 -0.18 -5.61; Ti 0.63 3.12 -5.61; Ti 2.90 -1.33 -5.61"}}], "run_times": ["rev-vdW-DF2 single points on a crystal at several volumes in VASP, 3 runs (1 to 8 atoms): 382 to 549 s each on 16 vCPUs (AMD EPYC, Intel Xeon).", "RPBE single points on a crystal at several volumes in VASP, 3 runs (1 to 8 atoms): 25 to 211 s each on 16 vCPUs (AMD EPYC, Intel Xeon).", "BEEF-vdW single points on a crystal at several volumes in VASP, 3 runs (1 to 8 atoms): 380 to 566 s each on 16 vCPUs (AMD EPYC, Intel Xeon).", "r²SCAN+rVV10 single points on a crystal at several volumes in VASP, 3 runs (1 to 8 atoms): 96 to 863 s each on 16 vCPUs (AMD EPYC).", "a search with the learned potential PET-MAD, 5 runs (80 atoms): 44 to 83 s each on 16 vCPUs (AMD EPYC, Intel Xeon).", "rev-vdW-DF2 relaxation of a slab in VASP, with the learned potential PET-MAD choosing the steps, 6 runs (80 atoms): 752 to 1,220 s each on 16 vCPUs (AMD EPYC, Intel Xeon).", "rev-vdW-DF2 single point on a slab in VASP, with Bader's charges by critic2, 5 runs (80 atoms): 1,091 to 4,116 s each on 16 vCPUs (AMD EPYC, Intel Xeon).", "RPBE, BEEF-vdW and r²SCAN+rVV10 single points on a slab in VASP, 5 runs (80 atoms): 4,712 to 8,055 s each on 16 vCPUs (AMD EPYC, Intel Xeon).", "rev-vdW-DF2 test for spin in VASP, 5 runs (80 atoms): 1,394 to 2,754 s each on 16 vCPUs (AMD EPYC, Intel Xeon)."]}